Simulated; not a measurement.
{"formula": "Cu2V6O15", "space_group": "P-1", "property": "relaxed structure and formation energy", "method": {"name": "r²SCAN", "program": "dft", "known_error": "On oxides and halides in our tests, it missed measured formation enthalpies by 0.07 eV per atom and volumes by 1% on average. Its competing phases and elements may have used any of our builds. Put on one zero, their energies agreed within 0.13 meV per atom in nine of ten, but about one magnetic run in fifty ended in another state."}, "notes": ["The hull is built from a list of measured and predicted phases of these elements, in the same method. Most of those were relaxed by a learned potential and then loosely by DFT, which in a few left the potential's cell as it was.", "In our tests the cohesive energies of 22 transition metals missed by 0.4 eV per atom on average, and a compound carries its elements' errors in proportion.", "The states at the Fermi level are averaged over about 0.1 eV.", "A label such as V1 counts that element's sites, in the structure's order.", "The formation energy is relative to fcc Cu, bcc V and O₂ molecules.", "r²SCAN binds monovalent Cu in oxides too weakly against divalent Cu and the metal, by about 0.1 eV for each Cu atom in our test against measurement. So it makes Cu₂O unstable against CuO and Cu, though the real one is stable.", "Without a U, r²SCAN can turn an insulating oxide or halide with moments into a metal.", "r²SCAN can give a metal moments that are too large, or that the real one lacks, and can choose the wrong order."], "caution": "Some of these results are doubtful; see the notes after them.", "structure": {"cell": {"a": 3.625, "b": 7.807, "c": 10.036, "alpha": 105.36, "beta": 90.42, "gamma": 103.27}, "sites": [["Cu", "2i", 0.4538, 0.0646, 0.3506], ["V", "2i", 0.1159, 0.2259, 0.1173], ["V", "2i", 0.2865, 0.5767, 0.4083], ["V", "2i", 0.3337, 0.664, 0.0935], ["O", "1a", 0, 0, 0], ["O", "2i", 0.1108, 0.1933, 0.2734], ["O", "2i", 0.188, 0.3764, 0.9564], ["O", "2i", 0.244, 0.4859, 0.5742], ["O", "2i", 0.2614, 0.5232, 0.2235], ["O", "2i", 0.3652, 0.735, 0.9165], ["O", "2i", 0.4014, 0.8006, 0.4665], ["O", "2i", 0.4352, 0.8644, 0.2043]], "relaxed_in": "r²SCAN", "before_relaxation": {"source": "a calculated one from the Materials Project", "space_group": "P-1", "cell": {"a": 3.702, "b": 7.877, "c": 10.196, "alpha": 105.46, "beta": 90.38, "gamma": 103.35}, "sites": [["Cu", "2i", 0.4826, 0.061, 0.3543], ["V", "2i", 0.1149, 0.2255, 0.1183], ["V", "2i", 0.285, 0.5724, 0.4062], ["V", "2i", 0.332, 0.6625, 0.0884], ["O", "1a", 0, 0, 0], ["O", "2i", 0.1084, 0.1898, 0.2737], ["O", "2i", 0.1898, 0.3795, 0.9634], ["O", "2i", 0.2425, 0.4838, 0.5715], ["O", "2i", 0.2584, 0.5179, 0.226], ["O", "2i", 0.3676, 0.7383, 0.9139], ["O", "2i", 0.4019, 0.8011, 0.4653], ["O", "2i", 0.4325, 0.8654, 0.2041]]}}, "values": {"formation_energy_eV_per_atom": -2.29, "energy_above_hull_meV_per_atom": 0, "cohesive_energy_eV_per_atom": 5.7, "band_gap_eV": 0.0, "states_at_fermi_level_per_eV_per_atom": 0.16, "unenhanced_sommerfeld_coefficient_mJ_per_K2_per_mol_of_atoms": 0.37, "density_g_per_cm3": 4.2, "volume_Å3_per_atom": 11.56, "magnetic_order": "ferrimagnetic", "kind_of_order_is_decided_in_this_method": false, "net_moment_μB_per_formula_unit": 0.61, "dimensions_of_bonding": 3, "is_polar": false, "nearest_neighbours_Å": {"V–O": 1.62, "Cu–O": 1.83}, "neighbours": {"Cu": "5 O (3 at 1.83 to 2.03 and 2 at 2.57 to 2.59 Å)", "V1": "6 O (4 at 1.65 to 1.88 and 2 at 2.22 Å) [VO₆ octahedron, uneven bonds, angles 72 to 105°]", "V2": "5 O at 1.64 to 1.97 Å [VO₅ square pyramid]", "V3": "6 O (1 at 1.62, 4 at 1.88 to 1.99 and 1 at 2.24 Å) [VO₆ octahedron, uneven bonds, angles 77 to 104°]", "O1": "2 V at 1.80 Å (180° apart)", "O2 and O7": "1 V at 1.64 to 1.65 Å and 2 Cu (1 at 1.86 to 2.03 and 1 at 2.57 to 2.59 Å)", "O3": "4 V (2 at 1.88 to 1.89 and 2 at 2.22 to 2.24 Å, the nearest two 149° apart)", "O4 and O6": "3 V at 1.88 to 1.99 Å", "O5": "3 V (1 at 1.79, 1 at 1.90 and 1 at 2.22 Å, the nearest two 135° apart)", "O8": "1 V at 1.62 Å and 1 Cu at 1.83 Å (V–O–Cu 166°)"}, "shortest_distances_of_other_pairs_Å": {"V–V": 3.03, "Cu–V": 3.12, "Cu–Cu": 3.44}, "lowest_mixture_of_other_formulas": [{"formula": "V6O13", "space_group": "C2/m", "share_of_atoms": 0.551, "formation_energy_eV_per_atom": -2.591, "structure_is_from": "the Materials Project"}, {"formula": "CuVO3", "space_group": "R-3", "share_of_atoms": 0.29, "formation_energy_eV_per_atom": -1.917, "structure_is_from": "the Materials Project"}, {"formula": "Cu2V2O7", "space_group": "C2/c", "share_of_atoms": 0.159, "formation_energy_eV_per_atom": -1.888, "structure_is_from": "the Materials Project"}], "energy_above_that_mixture_meV_per_atom": -7}, "notes_on_the_results": {"notes": ["DFT reaches this structure both by itself and after a learned potential has taken the relaxation's first steps. No distortion of lower symmetry was looked for, except any that an order of spins or orbitals brings, so the crystal may be unstable against one.", "In r²SCAN+U the crystal comes out ferromagnetic instead.", "Through its 5 O, Cu shares an edge with 1 Cu, and corners with 2 Cu (Cu–O–Cu 103°) and 5 V. Through its 6 O, V1 shares edges with 3 V, and corners with 2 Cu and 4 V (V–O–V 114 to 180°). Through its 5 O, V2 shares edges with 2 V, and corners with 2 Cu and 4 V (V–O–V 114 to 146°). Through its 6 O, V3 shares edges with 5 V, and corners with 1 Cu and 3 V (V–O–V 135 to 149°).", "No other structure of this formula was found to lie lower.", "The magnetic order is undecided, since the lowest states are too close to rank with confidence.", "In its magnetic order, a distortion shifts atoms by up to 0.10 Å, which is averaged out in the structure that is given. Before that averaging, half of V1 has 6 O (1 at 1.64 and 5 at 1.88 to 2.24 Å) and half has 6 O (4 at 1.66 to 1.89 and 2 at 2.20 to 2.36 Å); half of V2 has 5 O at 1.64 to 1.96 Å and half has 5 O at 1.64 to 1.98 Å; half of V3 has 6 O (1 at 1.62 and 5 at 1.88 to 2.23 Å) and half has 6 O (1 at 1.62, 4 at 1.88 to 2.00 and 1 at 2.26 Å)."]}, "run_times": {"relaxation_and_ground_state": ["The learned potential PET-OMat, first guess at the structure, which DFT may not use (23 atoms): 12 s on 4 vCPUs (Intel Xeon).", "r²SCAN single point, 11 runs: from 30 s (23 atoms, 112 k-points, light settings) to 4.0 min (23 atoms, 112 k-points, spin-polarised, light settings) on 4 vCPUs, summing to 15 min.", "r²SCAN single point, 6 runs (spin-polarised): from 12 s (23 atoms, 112 k-points, light settings) to 2.1 min (46 atoms, 192 k-points) on 16 vCPUs, summing to 4.7 min.", "r²SCAN single point, 3 runs (spin-polarised): from 4 s (46 atoms, 72 k-points, light settings) to 5 s (23 atoms, 384 k-points) on one H100 GPU, summing to 12 s.", "r²SCAN relaxation, 5 runs (spin-polarised): from 24 s (23 atoms, 60 k-points, 7 steps) to 7.0 min (46 atoms, 192 k-points, 9 steps) on 16 vCPUs (AMD EPYC), summing to 11 min.", "r²SCAN relaxation (23 atoms, 60 k-points, spin-polarised, 7 steps): 5 s on one H100 GPU.", "r²SCAN single point with band energies (46 atoms, 192 k-points, bands at 248 k-points, spin-polarised): 10 s on one H100 GPU.", "r²SCAN single point with band energies (46 atoms, 192 k-points, bands at 31 k-points, spin-polarised): 3.4 min on 16 vCPUs (AMD EPYC).", "Together these used 6.2 vCPU-hours and 28 s of an H100."]}}